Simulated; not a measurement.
{"formula": "La3Zn2Sn2", "space_group": "Immm", "property": "magnetic ground state among collinear orders", "method": {"name": "r²SCAN", "program": "dft", "known_error": "On metals with no moment on V to Ni or in an f shell in our tests, it told rightly whether a magnet has a net moment or is an antiferromagnet in 4 of 7, gave moments to 7 of 18 that have no magnetic order, and made weak magnets' moments several times too large. Its competing phases and elements may have used any of our builds. Put on one zero, their energies agreed within 0.13 meV per atom in nine of ten, but about one magnetic run in fifty ended in another state."}, "notes": ["The moments are spins alone, and a site's is that within a sphere whose radius is about 0.4 of its atom's shortest bond.", "A label such as La2 counts that element's sites, in the structure's order.", "The values with spin–orbit coupling rest on a further run, with no atom moved and the spins started along c. All the others leave it out."], "caution": "Some of these results are doubtful; see the notes after them.", "values": {"magnetic_order": "antiferromagnetic", "kind_of_order_is_decided_in_this_method": true, "net_moment_μB_per_formula_unit": 0.0, "site_moments_μB": {"La2": [0.2, -0.2]}, "with_spin_orbit": {"sizes_of_spin_moments_μB": {"La": {"from": 0.0, "to": 0.19}}}, "without_it_on_the_same_k_points": {"sizes_of_spin_moments_μB": {"La": {"from": 0.0, "to": 0.19}}}, "list_of_orders": [{"order": "the ground state's order (spins opposed in all of the La2–La2 pairs at 7.19 Å)", "energy_meV_per_magnetic_atom": -9.5}, {"order": "parallel spins (0.1 μB on La)", "energy_meV_per_magnetic_atom": 0}, {"order": "no moments", "energy_meV_per_magnetic_atom": 21}]}, "structure": {"cell": {"a": 4.47, "b": 4.595, "c": 19.527}, "sites": [["La", "2a", 0, 0, 0], ["La", "4j", 0.5, 0, 0.184], ["Zn", "4i", 0, 0, 0.4387], ["Sn", "4j", 0.5, 0, 0.3605]], "relaxed_in": "r²SCAN", "starting_structure": "a calculated one from the Alexandria database"}, "ground_state": {"method": "r²SCAN", "program": "dft", "energy_above_hull_meV_per_atom": 8}, "notes_on_the_results": {"notes": ["By their coarse meshes of k-points, the list's energies can be several meV off.", "Spins are parallel out to 6.41 Å, and opposed in all of the La2–La2 pairs at 7.19 Å and in none at 7.54 Å. The spins form (001) layers 2.6 to 7.2 Å apart, two up and two down. Only some starts reach its moments, and DFT often gives such a metal moments that the real one lacks, so this one's may not be real.", "This is the lowest state found from 11 collinear starts. The list's distances and energies, per magnetic atom, are from rougher runs with fewer k-points, on the structure relaxed from parallel spins. With the full k-points, and relaxed only where that promised a gain, this state lies 8.9 meV per magnetic atom below parallel spins. Relaxing this order promised next to no gain, so its structure is the one to which the parallel start relaxed. The atoms that count as magnetic here are 2/3 of the La."]}}